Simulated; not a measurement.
{"material": "amorphous Hf₀.₇Al₀.₃O₁.₈₅ on GaAs", "family": "amorphous insulators on silicon, germanium and other cubic channels", "design": {"channel": "GaAs", "host": "Hf", "guest": "Al", "share": 0.3, "nitrogen": 0}, "what": "one cell of amorphous Hf₀.₇Al₀.₃O₁.₈₅", "formula": "Al12Hf28O74", "method": "Quenched from the melt with the learned potential PET-MAD, which also gave the vibrations, and relaxed with its cell in r²SCAN (our DFT code). The gap with vibrations is from one snapshot, so its difference from the gap at rest is noisy. A gap is at Γ. It passes over one filled level for every 20 anions, and up to as many empty ones that are spread over fewer than ten atoms. The optical permittivity is from r²SCAN in VASP.", "check_against_measurements": {"summary": "This method failed its check, against internal photoemission from one group on 12 channels and photoemission from seven groups on silicon. Between channels, a change in the insulator's conduction edge over the channel's valence edge was 0.68 eV off (root mean square), where 0.5 was allowed and predicting no change gives 0.70. A change of insulator was 0.69 eV off for electrons, against 0.64, and 0.87 for holes, against 0.92. Without silica, both were about twice as far off as predicting no change. Against internal photoemission, the conduction edges of insulators other than silica lay 0.5 eV too low on silicon, on average, and 0.5 eV too high on germanium. Barriers for holes were 0.7 eV too high on average, and Al₂O₃'s and HfO₂'s on silicon 0.9 to 2.3 eV too high. Nine of the alloy channels weren't compared, SiGe among them. The channel's gap, which the barrier for electrons subtracts, is unchecked, as are the density, the permittivity and the bonds.", "properties": {}}, "caveats": ["By our own rule, a cell is partly crystallised if its cations' strongest Bragg peak is over half a perfect crystal's. Glassy ones have 0.15 to 0.4 of it, and some lie between.", "The hybrid's gaps of these glasses can miss those of real films by about 2 eV either way. Silica's is 9.9 eV against a measured 8.9 (Afanas'ev and Stesmans, 2000)."], "quench_ps": 13.8, "partly_crystallised": false, "density_g_cm3": 7.669, "optical_permittivity_zz": 3.78, "gap_ev": {"r2scan": 4.634, "hse06": 5.72, "dielectric_dependent_pbe0": 6.613, "dielectric_dependent_pbe0_with_vibrations": 6.47}, "cations": {"Al": {"anions_around": 4.417, "median_bond_angstrom": 1.786}, "Hf": {"anions_around": 6.464, "median_bond_angstrom": 2.116}}, "largest_force_left_ev_angstrom": 0.033, "structure_from_learned_potential": {"lattice_angstrom": [[11.24, 0.0, 0.0], [0.0, 11.24, 0.0], [0.0, 0.0, 11.24]], "sites_fractional": [["Hf", 0.3424, 0.5112, 0.5852], ["Al", 0.7046, 0.6798, 0.3556], ["Al", 0.3746, 0.3739, 0.1597], ["Al", 0.6074, 0.3258, 0.0662], ["Hf", 0.5341, 0.8938, 0.3337], ["O", 0.3777, 0.4923, 0.781], ["O", 0.0311, 0.5486, 0.8002], ["O", 0.6777, 0.6547, 0.1221], ["Hf", 0.9499, 0.0534, 0.4795], ["O", 0.2741, 0.8138, 0.4341], ["O", 0.5543, 0.8799, 0.506], ["O", 0.348, 0.0586, 0.3923], ["Hf", 0.5325, 0.5857, 0.1971], ["O", 0.7945, 0.1006, 0.5723], ["O", 0.3603, 0.5222, 0.2303], ["O", 0.3231, 0.2781, 0.2929], ["O", 0.6896, 0.82, 0.2782], ["O", 0.0334, 0.6777, 0.4928], ["O", 0.4736, 0.246, 0.1247], ["Al", 0.7206, 0.5767, 0.9803], ["O", 0.1037, 0.2881, 0.8483], ["Hf", 0.2919, 0.67, 0.3143], ["Al", 0.3049, 0.9129, 0.0888], ["Hf", 0.9456, 0.3826, 0.8484], ["O", 0.8781, 0.6064, 0.627], ["O", 0.1717, 0.9789, 0.2395], ["Hf", 0.3677, 0.0064, 0.7828], ["O", 0.926, 0.3877, 0.6676], ["O", 0.1869, 0.4142, 0.6707], ["Al", 0.8626, 0.358, 0.1227], ["O", 0.798, 0.7205, 0.9564], ["Hf", 0.3907, 0.2082, 0.4973], ["Hf", 0.7557, 0.4631, 0.6434], ["O", 0.7406, 0.4284, 0.0492], ["O", 0.8587, 0.6785, 0.3562], ["O", 0.4765, 0.7191, 0.3068], ["O", 0.6868, 0.2899, 0.23], ["Hf", 0.7284, 0.1095, 0.1985], ["O", 0.2265, 0.8904, 0.7156], ["Hf", 0.1647, 0.2191, 0.6796], ["O", 0.5665, 0.6122, 0.922], ["Hf", 0.8499, 0.0892, 0.9551], ["O", 0.4062, 0.9148, 0.9562], ["Hf", 0.4564, 0.7602, 0.8964], ["Hf", 0.05, 0.516, 0.5987], ["O", 0.9867, 0.3966, 0.0297], ["O", 0.7067, 0.6858, 0.5098], ["O", 0.5082, 0.4475, 0.0973], ["O", 0.9779, 0.8751, 0.1494], ["Hf", 0.0165, 0.0606, 0.1971], ["Hf", 0.0956, 0.9132, 0.8438], ["O", 0.748, 0.793, 0.7248], ["O", 0.2567, 0.3551, 0.0471], ["O", 0.7764, 0.972, 0.0791], ["O", 0.8042, 0.5208, 0.8397], ["O", 0.6719, 0.1783, 0.0195], ["Hf", 0.1761, 0.1889, 0.9979], ["O", 0.0225, 0.761, 0.9169], ["O", 0.323, 0.1273, 0.6452], ["O", 0.5743, 0.0625, 0.2716], ["O", 0.56, 0.1681, 0.4982], ["O", 0.8566, 0.0449, 0.3075], ["O", 0.029, 0.0772, 0.0073], ["O", 0.2098, 0.082, 0.8409], ["O", 0.9429, 0.6471, 0.139], ["O", 0.0045, 0.8113, 0.7], ["O", 0.7199, 0.043, 0.8174], ["O", 0.0336, 0.1616, 0.3634], ["Hf", 0.1518, 0.7958, 0.5787], ["Hf", 0.2154, 0.5586, 0.8312], ["Hf", 0.1044, 0.7423, 0.088], ["O", 0.1175, 0.2152, 0.1692], ["O", 0.0314, 0.4359, 0.4406], ["O", 0.4328, 0.375, 0.5346], ["O", 0.9341, 0.9914, 0.8227], ["O", 0.1758, 0.8897, 0.0003], ["O", 0.1945, 0.6364, 0.6634], ["Al", 0.1284, 0.4442, 0.0799], ["Hf", 0.8222, 0.7876, 0.1273], ["Hf", 0.3996, 0.1172, 0.2175], ["Hf", 0.8154, 0.953, 0.6945], ["O", 0.837, 0.2465, 0.8708], ["O", 0.4836, 0.1273, 0.8148], ["O", 0.2891, 0.7545, 0.1364], ["O", 0.8716, 0.4326, 0.262], ["O", 0.609, 0.5431, 0.6983], ["O", 0.16, 0.5758, 0.0058], ["O", 0.4853, 0.8474, 0.7491], ["O", 0.5713, 0.3601, 0.8997], ["O", 0.0303, 0.1288, 0.624], ["O", 0.8704, 0.8876, 0.5256], ["Hf", 0.9977, 0.5713, 0.31], ["Al", 0.6926, 0.2199, 0.5509], ["Al", 0.8743, 0.7276, 0.5135], ["Hf", 0.577, 0.7479, 0.6181], ["O", 0.8774, 0.1962, 0.1231], ["O", 0.7406, 0.3618, 0.4822], ["O", 0.4403, 0.6555, 0.5728], ["O", 0.6446, 0.5328, 0.3256], ["O", 0.1219, 0.6913, 0.267], ["O", 0.6819, 0.2975, 0.6887], ["O", 0.1013, 0.9481, 0.48], ["Al", 0.7341, 0.3997, 0.3306], ["Al", 0.5278, 0.4892, 0.824], ["O", 0.1167, 0.4511, 0.2321], ["O", 0.3021, 0.7042, 0.8695], ["Al", 0.2266, 0.9565, 0.382], ["Hf", 0.1387, 0.3047, 0.3424], ["Hf", 0.8986, 0.6888, 0.8067], ["Hf", 0.6352, 0.2041, 0.837], ["O", 0.2463, 0.5533, 0.4436], ["O", 0.3013, 0.0843, 0.0711], ["O", 0.4106, 0.9334, 0.2058], ["O", 0.2074, 0.2609, 0.5026]]}, "structure_after_r2scan": {"lattice_angstrom": [[11.328, 0.067, -0.228], [0.067, 10.951, 0.174], [-0.228, 0.174, 11.362]], "sites_fractional": [["Hf", 0.3486, 0.5056, 0.6082], ["Al", 0.7232, 0.6721, 0.3843], ["Al", 0.376, 0.3843, 0.1497], ["Al", 0.6042, 0.3308, 0.063], ["Hf", 0.5338, 0.8827, 0.335], ["O", 0.3673, 0.4659, 0.7947], ["O", 0.0335, 0.5423, 0.8085], ["O", 0.5854, 0.7329, 0.083], ["Hf", 0.9602, 0.048, 0.4762], ["O", 0.2973, 0.8212, 0.4162], ["O", 0.5636, 0.8634, 0.5071], ["O", 0.3461, 0.0629, 0.3838], ["Hf", 0.535, 0.6021, 0.1948], ["O", 0.8057, 0.1061, 0.5701], ["O", 0.3683, 0.526, 0.229], ["O", 0.3213, 0.2843, 0.2784], ["O", 0.6922, 0.7985, 0.2846], ["O", 0.0688, 0.6872, 0.5211], ["O", 0.4714, 0.2537, 0.1178], ["Al", 0.7214, 0.558, 0.9454], ["O", 0.1037, 0.2856, 0.8372], ["Hf", 0.2884, 0.6677, 0.3075], ["Al", 0.3009, 0.9179, 0.0865], ["Hf", 0.9461, 0.3744, 0.8339], ["O", 0.8847, 0.6145, 0.6305], ["O", 0.162, 0.9752, 0.2327], ["Hf", 0.3751, 0.996, 0.7908], ["O", 0.9213, 0.3901, 0.6586], ["O", 0.1921, 0.3975, 0.655], ["Al", 0.8668, 0.3585, 0.1144], ["O", 0.7946, 0.7, 0.9622], ["Hf", 0.3946, 0.1981, 0.5015], ["Hf", 0.7426, 0.4792, 0.6274], ["O", 0.7401, 0.437, 0.0497], ["O", 0.8747, 0.6692, 0.4062], ["O", 0.4717, 0.7102, 0.3178], ["O", 0.683, 0.2911, 0.2244], ["Hf", 0.7235, 0.1081, 0.1928], ["O", 0.2301, 0.8759, 0.718], ["Hf", 0.1735, 0.2069, 0.6746], ["O", 0.581, 0.608, 0.8897], ["Hf", 0.8477, 0.0835, 0.9533], ["O", 0.3971, 0.9178, 0.9595], ["Hf", 0.4831, 0.7622, 0.9293], ["Hf", 0.0562, 0.512, 0.6062], ["O", 0.9824, 0.4002, 0.0203], ["O", 0.6743, 0.6326, 0.5228], ["O", 0.5093, 0.4638, 0.0903], ["O", 0.9573, 0.884, 0.1292], ["Hf", 0.0125, 0.0701, 0.1935], ["Hf", 0.0952, 0.9137, 0.831], ["O", 0.7394, 0.7902, 0.7223], ["O", 0.2514, 0.375, 0.0321], ["O", 0.7549, 0.9705, 0.0733], ["O", 0.7965, 0.5132, 0.8173], ["O", 0.6675, 0.1802, 0.0172], ["Hf", 0.1706, 0.1925, 0.9915], ["O", 0.0177, 0.7653, 0.9141], ["O", 0.3298, 0.1123, 0.6435], ["O", 0.5781, 0.0572, 0.2738], ["O", 0.5642, 0.1625, 0.5035], ["O", 0.8593, 0.0424, 0.2996], ["O", 0.0275, 0.0891, 0.0058], ["O", 0.2103, 0.0797, 0.8354], ["O", 0.9153, 0.6537, 0.1629], ["O", 0.9727, 0.8187, 0.6995], ["O", 0.7216, 0.0415, 0.8134], ["O", 0.0368, 0.1607, 0.3553], ["Hf", 0.2245, 0.7672, 0.5739], ["Hf", 0.2239, 0.5526, 0.8627], ["Hf", 0.0939, 0.7566, 0.0923], ["O", 0.1132, 0.2325, 0.1603], ["O", 0.0455, 0.4402, 0.4438], ["O", 0.4229, 0.372, 0.5333], ["O", 0.9355, 0.0001, 0.8221], ["O", 0.17, 0.8949, 0.9941], ["O", 0.2026, 0.6205, 0.694], ["Al", 0.1194, 0.4448, 0.086], ["Hf", 0.8012, 0.7917, 0.1211], ["Hf", 0.4044, 0.1211, 0.2161], ["Hf", 0.8181, 0.9533, 0.6908], ["O", 0.8313, 0.2466, 0.8734], ["O", 0.4822, 0.1293, 0.8168], ["O", 0.2744, 0.7632, 0.1446], ["O", 0.8841, 0.4167, 0.2591], ["O", 0.572, 0.5287, 0.6811], ["O", 0.1422, 0.5891, 0.0217], ["O", 0.4974, 0.8486, 0.7692], ["O", 0.5773, 0.3618, 0.9003], ["O", 0.0383, 0.1155, 0.6237], ["O", 0.8658, 0.8935, 0.5179], ["Hf", 0.9931, 0.5732, 0.3127], ["Al", 0.6971, 0.2227, 0.5495], ["Al", 0.9274, 0.7475, 0.5433], ["Hf", 0.5709, 0.7396, 0.6347], ["O", 0.8723, 0.1946, 0.1176], ["O", 0.7391, 0.3654, 0.4735], ["O", 0.4005, 0.6912, 0.6116], ["O", 0.6756, 0.545, 0.2973], ["O", 0.1118, 0.6995, 0.2739], ["O", 0.6799, 0.3023, 0.6823], ["O", 0.1118, 0.939, 0.4784], ["Al", 0.7439, 0.3972, 0.3207], ["Al", 0.5176, 0.4836, 0.8197], ["O", 0.1232, 0.4633, 0.236], ["O", 0.338, 0.6736, 0.9112], ["Al", 0.2233, 0.9597, 0.3751], ["Hf", 0.1441, 0.3049, 0.3394], ["Hf", 0.899, 0.6847, 0.8073], ["Hf", 0.6345, 0.2049, 0.8318], ["O", 0.2602, 0.5814, 0.4663], ["O", 0.2967, 0.0903, 0.0739], ["O", 0.411, 0.9335, 0.2045], ["O", 0.2114, 0.2446, 0.4949]]}, "run_times": ["r²SCAN and HSE06 on the channel's crystal in our DFT code (8 atoms): 46 s on 16 vCPUs (Intel Xeon).", "melt, quench and vibrations of the glass with PET-MAD, 6 runs (114 atoms): 2,317 to 2,909 s each on 4 vCPUs (AMD EPYC).", "r²SCAN relaxation of the glass in our DFT code, 6 runs (114 atoms): 196 to 564 s each on 16 vCPUs (AMD EPYC, Intel Xeon).", "levels of the glass in our DFT code, once with HSE06 and twice with dielectric-dependent PBE0, 6 runs (114 atoms): 466 to 752 s each on 16 vCPUs (AMD EPYC).", "melt and quench of the insulator on the channel with PET-MAD, 10 runs (234 atoms): 671 to 1,952 s each on 16 vCPUs (AMD EPYC, Intel Xeon).", "r²SCAN relaxation of the stack in our DFT code, 10 runs (234 atoms): 262 to 529 s each on 16 vCPUs (AMD EPYC, Intel Xeon)."]}